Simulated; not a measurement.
{"formula": "Cs2S2O3·H2O", "space_group": "C2/m", "property": "refractive index and optical absorption", "method": {"name": "r²SCAN by independent particles, moved to HSE06's gap, without excitons, local fields, phonons or spin–orbit coupling", "program": "dft", "known_error": "In our tests on 54 crystals with direct gaps over 1.2 eV, it missed the refractive index measured below the gap by 3% on average, while Abbe numbers were about a quarter too high, and absorption near the edge was often only half the measured."}, "notes": ["The remaining notes are on the crystal's structure and ground state.", "The gap in r²SCAN is typically 20 to 30% too narrow, by our tests."], "structure": {"cell": {"a": 11.281, "b": 5.82, "c": 11.259, "beta": 95.15}, "sites": [["Cs", "4i", 0.1521, 0, 0.4215], ["Cs", "4i", 0.2289, 0, 0.8509], ["H", "8j", 0.0493, 0.1341, 0.1154], ["S", "4i", 0.4544, 0, 0.1296], ["S", "4i", 0.4665, 0, 0.3119], ["O", "4i", 0.1017, 0, 0.1206], ["O", "4i", 0.4055, 0, 0.6467], ["O", "8j", 0.0926, 0.2906, 0.6488]], "relaxed_in": "r²SCAN", "starting_structure": "a calculated one from the Materials Project"}, "values": {"refractive_index_at_long_wavelengths": 1.69, "electronic_permittivity": 2.87, "refractive_index_at_589_nm": 1.72, "refractive_index_at_589_nm_by_polarisation": {"nearly perpendicular to the bc plane": 1.68, "along b": 1.7, "at 3° from c": 1.77}, "birefringence_at_long_wavelengths": 0.081, "birefringence_at_589_nm": 0.093, "abbe_number": 43, "onset_of_direct_absorption_at_1_per_μm_eV": 5.6, "onset_above_band_gap_eV": 0.08, "onset_of_direct_absorption_at_10_per_μm_eV": 5.67, "direct_absorption_at_589_nm_per_μm": 0, "efficiency_of_an_ideal_solar_cell_0.5_μm_thick_by_direct_absorption_percent": 0.0}, "ground_state": {"method": "r²SCAN", "program": "dft", "energy_above_hull_meV_per_atom": 28, "magnetic_order": "none"}, "notes_on_the_results": {"notes": ["Every transition is moved up by 0.86 eV, which makes the least direct gap 5.57 eV, as in HSE06. The band gap in HSE06 is 5.52 eV, and without phonons nothing is absorbed between the two.", "The transition across r²SCAN's least direct gap, at Γ, is forbidden or nearly so: its Kane energy 2|p|²/m is under 0.01 eV. The first transition at that point whose mean Kane energy is 1 eV or more lies 0.49 eV higher. But absorption is strong just above that gap, so the transition across the least direct gap doesn't describe the edge.", "Some polarisation reaches 1 per μm at 5.59 eV, and each has done so by 5.91 eV. But they don't all reach it at once until 6.12 eV.", "Up to 13 eV, the mean ε₂, smoothed, has peaks of 0.72 at 5.7 eV, 4.1 at 7.0 eV, 3.0 at 8.7 eV and 2.5 at 11.4 eV.", "The onsets share the error of HSE06's gap. In our tests on crystals other than halides to which it gave 4 to 6 eV, HSE06 missed 14 measured band gaps by 0.4 eV on average, nearly always too narrow, and 28 edges of absorption by as much, either way."]}, "run_times": {"this_property": ["HSE06 single point with band energies (20 atoms, 24 k-points, bands at 5 k-points): 28 s on 16 vCPUs (AMD EPYC).", "r²SCAN single point with independent-particle optics, 2 runs (20 atoms, 50 k-points): 20 s (1 k-point for the optics, 44 empty bands) and 13 min (73 empty bands) on 4 vCPUs (AMD EPYC).", "Together these used 61 vCPU-minutes."]}}